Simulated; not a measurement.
{"title": "On fluorinated β-Ga₂O₃(010), with 11.6 F per nm², one Ga atom takes 1 THF", "sort": "ligand addition", "process": "A model of a step in thermal atomic layer etching. Materials and reagents are varied systematically, so this pair needn't be a known or workable etch.", "surface": "fluorinated β-Ga₂O₃(010), with 11.6 F per nm². The reacting atom is one of the top Ga atoms, chosen for its bonds to F. It starts with 3 F and 2 O as neighbours, of which no F is terminal.", "notation": "Each energy is that of its equation's right side less the left, so it's negative where energy is released. What isn't in square brackets is a gas. THF is tetrahydrofuran.", "series": [{"series": "On fluorides and fluorinated surfaces, a metal atom takes 1 THF", "what_changes": "the surface", "here": "fluorinated β-Ga₂O₃(010), with 11.6 F per nm²"}, {"series": "On fluorinated β-Ga₂O₃(010), with 11.6 F per nm², one Ga atom takes 1 of a neutral base", "what_changes": "the ligand", "here": "THF"}, {"series": "On fluorinated β-Ga₂O₃(010), with 11.6 F per nm², one Ga atom takes one THF after another", "what_changes": "their number", "here": 1}], "method": {"slab": "The slab was cut from the bulk crystal, with 6 planes, of which the lowest 2 are held. Some of the top layer's O were each exchanged for two F, at places that were sought with the learned potential PET-MAD and ranked in r²SCAN+rVV10. Its back has the same ending, which is held too. For this record DFT relaxed all but the 48 held atoms of the slab's 136 (Ga₄₈O₅₆F₃₂), in a periodic cell of 11.59 by 12.21 Å at 104° (1.37 nm²) that is 30 Å high.", "dft": "Plane-wave PAW DFT in our DFT code, with a cutoff of 570 eV (around which the plane waves fade out), the Γ point alone, Gaussian smearing of 0.02 eV and a dipole correction. Each gas is one molecule in a box, at the same cutoff. Structures were converged on r²SCAN+rVV10's own forces, to 0.03 eV/Å unless a doubt says otherwise, by our optimiser, in which a learned potential only chooses the next point. Each energy is then a single point with a search for lower electronic states, magnetic ones included. The values in HSE06-D3(BJ), rev-vdW-DF2, RPBE and ωB97M-V are such single points on r²SCAN+rVV10's structures, and not those methods' own minima or saddles. RPBE has no dispersion term, so can put a state that dispersion binds, as it does a large adsorbed molecule, far too high.", "search": "Each changed surface was searched with the potential PET-MAD-S 1.6, learned from r²SCAN without spin, with D3(BJ) added, in 144 to 624 relaxations from random starts, short hot dynamics, ligands placed anew and hops of anions. Only forms in which every ligand is whole and bonded to the reacting atom, and no other metal atom has moved by over 1.6 Å, were counted. Those counts include a deeper search, from new starts and with more moves of anions, for the surface without its Ga atom and 3 F. The vacancy was also searched without the limit on moves. Molecules' shapes and spins were searched with the learned potential OrbMol-v2. DFT relaxed the lowest one or few of each, and its own lowest is given. A lower form may exist."}, "known_errors": ["This sort of step hasn't been checked against measurements on surfaces.", "A search with twice the effort and another seed led DFT to a form of one of the changed surfaces over 0.1 eV lower in 11 of 46 repeated cases (by up to 1.33 eV). Those repeats were made without any deeper search. On halides, slabs with 1.5 to 2.1 times the atoms changed 12 cases' energies by 0.076 eV on average (2.1% of their mean size), and by at most 0.22. VASP, on the same structures and where it found the same total moments, changed 26 cases' energies by 0.035 eV on average (1.3% of their mean size), and by at most 0.18. A finer k-mesh changed 24 cases' energies by 0.007 eV on average (0.2% of their mean size), and by at most 0.08.", "With two or more ligands on the atom, one search alone can miss a far lower form. ", "Molecules and crystals passed our check of the changes between like cases, against measured or tabulated enthalpies, which include the vibrations that these energies lack. r²SCAN+rVV10's mean errors, with their shares of the enthalpies' mean size, were 0.17 eV (5%) for 19 sublimations of halides, 0.10 eV (9%) for 13 gaseous dimers and adducts, 0.31 eV (33%) for 9 gas reactions that each exchange two to four F for Cl (half of it from InF₃ alone) and 0.33 eV (35%) for 4 reactions that form gaseous acetylacetonates. In the first two groups its values mostly lie above the enthalpies. On r²SCAN+rVV10's structures the four shares were 4, 8, 50 and 52% in HSE06-D3(BJ); 11, 10, 39 and 46% in rev-vdW-DF2; 43, 42, 41 and 53% in RPBE; 4, 5, 35 and 24% in ωB97M-V.", "Energies are electronic ones, extrapolated to no smearing, with no zero-point, thermal or entropy terms and no spin–orbit coupling. They hold for this slab and coverage, and the slab's size wasn't varied for this case.", "These are differences between minima. No barrier was calculated, nor any decomposition of the ligands, and each gas is the one written molecule, though some would condense or form larger ones."], "values": [{"quantity": "energy to take up the last ligand", "definition": "[the starting surface] + THF → [the surface with 1 THF on its Ga atom]", "eV": {"r²SCAN+rVV10": -1.88, "HSE06-D3(BJ)": -1.72, "rev-vdW-DF2": -1.58, "RPBE": -0.65, "ωB97M-V": -1.86}, "agreement": "The 4 methods with dispersion agree on the sign, and span 0.30 eV, or 16% of r²SCAN+rVV10's value. RPBE, without dispersion, has the same sign as r²SCAN+rVV10."}, {"quantity": "energy for the atom to leave with its ligands", "definition": "[the surface with 1 THF on its Ga atom] → [the surface without its Ga atom and 3 F] + GaF₃(THF)", "eV": {"r²SCAN+rVV10": 5.32, "HSE06-D3(BJ)": 4.7, "rev-vdW-DF2": 4.27, "RPBE": 1.98, "ωB97M-V": 5.3}, "agreement": "The 4 methods with dispersion agree on the sign, and span 1.05 eV, or 20% of r²SCAN+rVV10's value. RPBE, without dispersion, has the same sign as r²SCAN+rVV10."}, {"quantity": "energy for the atom to leave as its plain halide", "definition": "[the starting surface] → [the surface without its Ga atom and 3 F] + GaF₃", "eV": {"r²SCAN+rVV10": 4.97, "HSE06-D3(BJ)": 4.35, "rev-vdW-DF2": 3.98, "RPBE": 2.21, "ωB97M-V": 4.9}, "agreement": "The 4 methods with dispersion agree on the sign, and span 0.99 eV, or 20% of r²SCAN+rVV10's value. RPBE, without dispersion, has the same sign as r²SCAN+rVV10."}, {"quantity": "energy of the whole removal from this site", "definition": "[the starting surface] + THF → [the surface without its Ga atom and 3 F] + GaF₃(THF)", "eV": {"r²SCAN+rVV10": 3.44, "HSE06-D3(BJ)": 2.99, "rev-vdW-DF2": 2.69, "RPBE": 1.33, "ωB97M-V": 3.44}, "agreement": "The 4 methods with dispersion agree on the sign, and span 0.75 eV, or 22% of r²SCAN+rVV10's value. RPBE, without dispersion, has the same sign as r²SCAN+rVV10."}, {"quantity": "energy of the vacancy's healing", "definition": "[the surface without its Ga atom and 3 F] → [the surface without its Ga atom and 3 F, with its other metal atoms free to change sites]", "eV": {"r²SCAN+rVV10": -1.22, "HSE06-D3(BJ)": -1.05, "rev-vdW-DF2": -0.94, "RPBE": -0.64, "ωB97M-V": -1.12}, "agreement": "The 4 methods with dispersion agree on the sign, and span 0.28 eV, or 23% of r²SCAN+rVV10's value. RPBE, without dispersion, has the same sign as r²SCAN+rVV10."}], "notes": ["The energies of leaving and removal are to the vacancy at the atom's own site. Adding the energy of healing gives them once its neighbours have moved."], "states": {"about": "All of these are r²SCAN+rVV10's, unless a key names another method. An atom's number is its place in the cell, and a bonded neighbour is any atom within about 1.3 times the sum of the covalent radii. A slab's gap and edges are those of the whole thin slab at its k-points, surface states and underside included, so they aren't the material's own. Where a molecule has no bound empty level, its LUMO is a state of its box. The dipole is the whole cell's, and is positive where its positive end is on top. Numbers differ from state to state. Positions are those of the reacting atom, its ligands and their bonded neighbours, or of the atoms around a vacancy, with the vacuum along +z.", "each": [{"state": "the starting surface", "formula": "Ga₄₈O₅₆F₃₂", "bonded_neighbours_Å": {"Ga125": "O102 1.85, O116 1.87, F109 1.93, F131 1.94, F129 1.98"}, "bonds_that_tie_it_to_the_surface_Å": {"Ga125": [1.85, 1.87, 1.93, 1.94, 1.98]}, "bader_charges_e": {"Ga125": 2.11}, "gap_eV": {"r²SCAN+rVV10": 3.34, "HSE06-D3(BJ)": 4.58}, "band_edges_from_the_vacuum_eV": {"r²SCAN+rVV10": {"highest_filled": -8.92, "lowest_empty": -5.59}, "HSE06-D3(BJ)": {"highest_filled": -9.83, "lowest_empty": -5.24}}, "dipole_e_Å": 0.0, "positions_Å": "O102 4.33 -0.01 13.62; F109 5.69 2.14 14.81; O116 2.88 2.11 14.84; Ga125 4.26 0.91 15.23; F129 5.79 0.00 16.08; F131 2.89 0.00 16.27"}, {"state": "the surface with 1 THF on its Ga atom", "formula": "Ga₄₈C₄H₈O₅₇F₃₂", "other_starts_relaxed_by_dft_lie_higher_by_eV": [0.07, 0.08, 0.11], "bonded_neighbours_Å": {"Ga125": "O116 1.89, O102 1.91, O137 1.94, F109 1.96, F131 1.99, F129 2.26"}, "bonds_that_tie_it_to_the_surface_Å": {"Ga125": [1.89, 1.91, 1.96, 1.99, 2.26]}, "ligands'_bonds_to_metal_atoms_Å": ["THF: O137–Ga125 1.94"], "rise_from_its_starting_place_Å": 0.16, "bader_charges_e": {"Ga125": 2.11, "O137": -1.1, "sum over the ligands": 0.15}, "gap_eV": {"r²SCAN+rVV10": 3.2, "HSE06-D3(BJ)": 4.41}, "band_edges_from_the_vacuum_eV": {"r²SCAN+rVV10": {"highest_filled": -7.67, "lowest_empty": -4.47}, "HSE06-D3(BJ)": {"highest_filled": -8.55, "lowest_empty": -4.14}}, "dipole_e_Å": 0.8, "positions_Å": "O102 4.34 0.05 13.75; F109 5.73 2.12 14.81; O116 2.81 2.15 14.87; Ga125 4.23 1.01 15.39; F129 6.02 -0.14 16.14; F131 2.78 -0.03 16.28; O137 4.53 1.70 17.18; C138 3.45 1.86 18.18; C139 4.03 2.82 19.20; C140 5.53 2.56 19.11; C141 5.74 2.41 17.62; H142 3.25 0.87 18.58; H143 2.58 2.24 17.65; H144 3.80 3.85 18.91; H145 3.62 2.62 20.19; H146 5.80 1.63 19.62; H147 6.12 3.38 19.52; H148 5.75 3.38 17.11; H149 6.59 1.81 17.33"}, {"state": "THF", "formula": "C₄H₈O", "bader_charges_e": {"O1": -1.09}}, {"state": "the surface without its Ga atom and 3 F", "formula": "Ga₄₇O₅₆F₂₉", "other_starts_relaxed_by_dft_lie_higher_by_eV": [0.31], "bonded_neighbours_Å": {"Ga125": "F129 1.74, O103 1.90, O102 1.94, O115 1.96, O113 2.07", "O115": "Ga117 1.78, Ga99 1.89, Ga125 1.96", "O102": "Ga81 1.84, Ga98 1.87, Ga125 1.94", "Ga117": "F131 1.72, F110 1.94, O115 1.78, O90 1.88", "F129": "Ga125 1.74", "F127": "Ga124 1.72", "Ga97": "O112 1.91, O101 1.92, O85 1.93, O105 2.07, O73 2.13, F110 1.94", "Ga124": "F127 1.72, F109 1.87, O114 1.83, O101 1.87"}, "gap_eV": {"r²SCAN+rVV10": 3.19, "HSE06-D3(BJ)": 4.46}, "dipole_e_Å": -0.48, "positions_Å": "Ga97 4.27 13.74 13.60; O102 1.35 11.76 13.66; O115 -0.17 13.72 14.86; Ga117 1.11 14.94 15.05; Ga124 4.48 10.82 15.21; Ga125 -0.06 11.77 14.98; F127 4.19 11.77 16.62; F129 -0.16 11.69 16.72"}, {"state": "GaF₃(THF)", "formula": "GaC₄H₈OF₃", "bonded_neighbours_Å": {"Ga1": "F4 1.74, F3 1.74, F2 1.75, O5 1.98"}, "bader_charges_e": {"Ga1": 2.09, "F2": -0.74, "F3": -0.73, "F4": -0.73, "O5": -1.1}, "homo_lumo_gap_eV": {"r²SCAN+rVV10": 7.1, "HSE06-D3(BJ)": 8.18}, "positions_Å": "Ga1 7.42 8.13 7.85; F2 7.55 9.57 8.84; F3 7.72 8.35 6.15; F4 6.22 6.98 8.40; O5 9.10 7.22 8.39; C6 9.30 7.14 9.83; C7 10.18 8.34 10.20; C8 10.71 8.87 8.84; C9 10.33 7.78 7.85; H10 9.79 6.18 10.02; H11 8.31 7.14 10.29; H12 9.60 9.10 10.71; H13 10.99 8.02 10.85; H14 10.20 9.80 8.59; H15 11.78 9.05 8.85; H16 11.06 6.97 7.82; H17 10.11 8.13 6.84"}, {"state": "GaF₃", "formula": "GaF₃", "bonded_neighbours_Å": {"Ga1": "F4 1.72, F2 1.72, F3 1.72"}, "bader_charges_e": {"Ga1": 2.07, "F4": -0.69}}, {"state": "the surface without its Ga atom and 3 F, with its other metal atoms free to change sites", "formula": "Ga₄₇O₅₆F₂₉", "other_starts_relaxed_by_dft_lie_higher_by_eV": [0.27, 0.5], "bonded_neighbours_Å": {"Ga124": "O112 1.88, O114 1.89, O102 1.91, O103 1.95, F127 1.94", "O114": "Ga116 1.81, Ga124 1.89, Ga99 1.94", "O102": "Ga81 1.82, Ga98 1.89, Ga124 1.91", "Ga116": "F130 1.72, F126 1.92, O114 1.81, O90 1.85", "F127": "Ga125 1.87, Ga124 1.94", "Ga97": "O85 1.89, O111 1.89, O101 1.93, O105 2.02, O73 2.20, F126 1.94", "Ga98": "O86 1.87, O112 1.88, O102 1.89, O107 1.96, O74 1.98", "Ga125": "F128 1.86, F127 1.87, F110 1.90, F109 1.90, O103 2.02, O104 2.03"}, "gap_eV": {"r²SCAN+rVV10": 3.37, "HSE06-D3(BJ)": 4.61}, "dipole_e_Å": -0.31}]}, "run_times": ["r²SCAN+rVV10 relaxation in our DFT code, with the learned potential PET-MAD choosing the steps, 11 runs (132 to 149 atoms): 33 to 250 s each on 16 vCPUs (AMD EPYC).", "r²SCAN+rVV10 single point in our DFT code, with a search for lower electronic states, 11 runs (132 to 149 atoms): 56 to 78 s each on 16 vCPUs (AMD EPYC).", "search for low forms with the learned potential PET-MAD and D3(BJ), 3 runs (132 to 149 atoms): 2,452 to 3,575 s each on 16 vCPUs (AMD EPYC, Intel Xeon).", "search for low forms with the learned potential PET-MAD and D3(BJ), 3 runs (132 to 136 atoms): 1,759 to 1,982 s each on 32 vCPUs (AMD EPYC, Intel Xeon).", "rev-vdW-DF2 single point in our DFT code, with a search for lower electronic states, 4 runs (132 to 149 atoms): 44 to 56 s each on 16 vCPUs (AMD EPYC).", "RPBE single point in our DFT code, with a search for lower electronic states, 4 runs (132 to 149 atoms): 32 to 44 s each on 16 vCPUs (AMD EPYC).", "HSE06-D3(BJ) single point in our DFT code, with a search for lower electronic states, 4 runs (132 to 149 atoms): 14 to 22 s each on one H200.", "ωB97M-V single point in our DFT code, with a search for lower electronic states, 4 runs (132 to 149 atoms): 28 to 46 s each on one H200.", "search for a molecule's low forms with the learned potential OrbMol-v2, 3 runs (4 to 17 atoms): 16 to 52 s each on 8 vCPUs (AMD EPYC).", "r²SCAN+rVV10 relaxation of a molecule in our DFT code, with the learned potential OrbMol-v2 choosing the steps, 3 runs (4 to 17 atoms): 16 to 27 s each on 16 vCPUs (AMD EPYC).", "r²SCAN+rVV10 single point of a molecule in our DFT code, with a search for lower electronic states, 2 runs (4 to 13 atoms): 29 to 41 s each on 8 vCPUs (AMD EPYC).", "rev-vdW-DF2 single point of a molecule in our DFT code, with a search for lower electronic states, 2 runs (4 to 13 atoms): 20 to 26 s each on 8 vCPUs (AMD EPYC).", "RPBE single point of a molecule in our DFT code, with a search for lower electronic states, 2 runs (4 to 13 atoms): 10 to 13 s each on 8 vCPUs (AMD EPYC).", "HSE06-D3(BJ) single point of a molecule in our DFT code, with a search for lower electronic states, 2 runs (4 to 13 atoms): 23 to 38 s each on 8 vCPUs (AMD EPYC).", "a run of our DFT code that needed more memory (13 atoms): 41 s on 8 vCPUs (AMD EPYC).", "ωB97M-V single point of a molecule in our DFT code, with a search for lower electronic states, 2 runs (13 to 17 atoms): 18 to 24 s each on one H200.", "r²SCAN+rVV10 single point of a molecule in our DFT code, with a search for lower electronic states (17 atoms): 34 s on 16 vCPUs (AMD EPYC).", "rev-vdW-DF2 single point of a molecule in our DFT code, with a search for lower electronic states (17 atoms): 25 s on 16 vCPUs (AMD EPYC).", "RPBE single point of a molecule in our DFT code, with a search for lower electronic states (17 atoms): 14 s on 16 vCPUs (AMD EPYC).", "HSE06-D3(BJ) single point of a molecule in our DFT code, with a search for lower electronic states (17 atoms): 15 s on one H200.", "ωB97M-V single point of a molecule in our DFT code, with a search for lower electronic states (4 atoms): 61 s on 8 vCPUs (AMD EPYC)."]}